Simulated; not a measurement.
{"formula": "NbCr2", "space_group": "Fd-3m", "property": "relaxed structure and ground state", "method": {"name": "vdW-DF3-opt2", "program": "VASP 6.6.1", "in_general": "The crystal is relaxed with density functional theory in VASP, a plane-wave PAW code, using vdW-DF3-opt2, a nonlocal van der Waals functional, with spin. DFT starts from a learned potential's guess (PET-MAD or PET-OMat) where that lies near the starting structure, and from the starting structure too where the guess goes far. A few collinear magnetic orders are tried wherever a moment survives, and the relaxation keeps the starting symmetry unless such an order lowers it. All this is at 0 K, for perfectly ordered crystals, without zero-point energy, spin–orbit coupling or a Hubbard U. VASP gives the energies, forces and stresses, and our own optimiser moves the atoms and the cell, with the stress corrected for the finite cutoff."}, "values": {"volume_Å3_per_atom": 13.68, "density_g_per_cm3": 7.96, "formation_energy_eV_per_atom": -0.028, "band_gap_eV": 0.0, "magnetic_order": "none"}, "structure": {"origin_choice": 2, "cell": {"a": 6.899}, "sites": [["Nb", "8a", 0.125, 0.125, 0.125], ["Cr", "16d", 0.5, 0.5, 0.5]], "relaxed_in": "vdW-DF3-opt2", "starting_structure": "a measured one from the Crystallography Open Database", "before_relaxation": {"space_group": "Fd-3m", "origin_choice": 2, "cell": {"a": 6.974}, "sites": [["Nb", "8a", 0.125, 0.125, 0.125], ["Cr", "16d", 0.5, 0.5, 0.5]]}}, "measured": ["Measured at an unlisted temperature: a = 6.974 Å (Izvestiya Akademii Nauk SSSR, Neorganicheskie Materialy 1, 2205, 1965; COD 1524739). The relaxed volume is 3.2% smaller."], "notes_on_the_results": {"notes": ["Relaxed NbCr₂: space group Fd-3m, 6 atoms in the primitive cell, 13.68 Å³ per atom, 7.96 g/cm³", "Neighbours: Nb has 12 Cr at 2.86 Å and 4 Nb at 2.99 Å. Cr has 6 Cr at 2.44 Å and 6 Nb at 2.86 Å [icosahedron].", "Formation energy: −0.028 eV per atom, from bcc Nb (space group Im-3m) and antiferromagnetic bcc Cr (space group Im-3m).", "Magnetism: no moments. No lower state came from starting with parallel or opposed spins.", "Band gap (vdW-DF3-opt2): none, so it is a metal. The density of states at the Fermi level, averaged over about 0.1 eV, is 1.23 per eV per atom."]}, "run_times": {"this_calculation": ["VASP, vdW-DF3-opt2 single point, 19 runs: from 28 s (6 atoms, 432 k-points, light settings) to 8.6 min (12 atoms, 216 k-points, spin-polarised, light settings) on 16 vCPUs, summing to 53 min.", "The learned potential PET-OMat, finite-difference Hessian to precondition DFT's relaxation (6 atoms): 10 s on 4 vCPUs (AMD EPYC).", "VASP, vdW-DF3-opt2 relaxation (6 atoms, 6×6×6 k-mesh, 3 steps): 85 s on 16 vCPUs (Intel Xeon).", "VASP, vdW-DF3-opt2 single point with band energies (6 atoms, 8×8×8 k-mesh, bands at 68 k-points): 1.7 min on 16 vCPUs (AMD EPYC).", "Together these used 15 vCPU-hours."]}}